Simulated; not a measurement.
{"formula": "Ni4AuS8", "space_group": "F-43m", "property": "magnetic ground state among collinear orders", "method": {"name": "r²SCAN", "program": "dft", "known_error": "On metals of V to Ni other than oxides and halides in our tests, it told rightly whether a magnet has a net moment or is an antiferromagnet in 82 of 96, made strong magnets' net moments 14% too large on average, and gave moments to 13 of 22 that have no magnetic order. Its competing phases and elements may have used any of our builds. Put on one zero, their energies agreed within 0.13 meV per atom in nine of ten, but about one magnetic run in fifty ended in another state."}, "notes": ["The values leave out spin–orbit coupling."], "values": {"magnetic_order": "none", "kind_of_order_is_decided_in_this_method": true, "net_moment_μB_per_formula_unit": 0.0}, "structure": {"cell": {"a": 9.638}, "sites": [["Ni", "16e", 0.378, 0.378, 0.378], ["Au", "4a", 0, 0, 0], ["S", "16e", 0.1419, 0.1419, 0.1419], ["S", "16e", 0.6119, 0.6119, 0.6119]], "relaxed_in": "r²SCAN", "starting_structure": "a calculated one from the Alexandria database"}, "ground_state": {"method": "r²SCAN", "program": "dft", "energy_above_hull_meV_per_atom": 106}, "notes_on_the_results": {"notes": ["Weak moments appear on a coarse mesh of k-points, but not on the finest."]}}